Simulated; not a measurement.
{"material": "amorphous SiO₂/largely crystalline HfO₂ with an oxide layer of 50% La and 50% W, at 10.9×10¹⁴ cations/cm²", "family": "thinner and thicker dipole layers between amorphous silica and largely crystalline hafnia", "design": {"dopant": "W", "codopant": "La", "share": 50, "cations": 12}, "added_cations_1e14_per_cm2": {"La": 5.44, "W": 5.44}, "method": "Learned potentials made this structure. NEP89 quenched the two films, and PET-MAD relaxed them, and then, with every mass set to 25 u, melted the middle of the stack at 5000 K, held it at 3200 K for 4.5 ps, cooled it to 1400 K in 9 ps and then to 100 K, and relaxed it. r²SCAN at 500 eV (PAW, Γ point, dipole correction) then relaxed it for up to 12 steps, towards 0.12 eV/Å. Atoms tagged 0 stayed where the potentials put them, and those tagged 2 moved as one body. The undoped stacks' and crystalline oxides' values were calculated beforehand in the DFT code, with the same PAW files. A threshold shift is the vacuum step of a blank, which is the same stack with a layer of HfO₂, less this stack's. The blank's layer has as many cations as this one. What HSE06 adds to the blank is taken from a blank with eight. No cell was tested for whether bonds still join the silica to the hafnia.", "check_against_measurements": "At this dose the method failed its check. With La, Al and Y, mean shifts from the blank were 0.37 V off, where predicting no shift gives 0.29, though the three came out in the measured order. From the stack with no layer, which wasn't the check's zero, they were 0.20 V off. The measured values were interpolated or scaled from other doses, and the other elements and quantities are unchecked at this one. Measured with La alone, in other stacks: −55 mV for each 10¹⁴/cm² (Suarez-Segovia et al., IEEE Electron Device Letters), and −0.35 V from a cap of unknown dose (Sato et al., VLSI Symposium 2008). No measured shift was compared for W.", "limits": "There is no silicon channel, gate metal or fixed charge, and the layer was put at the interface by hand. The potentials have no explicit long-range electrostatics. PET-MAD's energies favour large dipoles more than r²SCAN's do, so it probably exaggerates differences between layers. The slab's free faces can set its gap. The melt's height is fixed by an assumed volume for each oxide, which the added thickness mostly repeats.", "note": "This is one small glass. Its step scatters from glass to glass by 0.6 to 1.2 V, depending on the layer, so only the mean of many is a prediction. A state's shares are as the DFT code divides it among the atoms, and another division would give other shares.", "zero_of_the_shifts": "The blank only adds HfO₂ to HfO₂, which should shift nothing, yet its vacuum step lies 0.41 ± 0.05 V from that of the stack with no layer, for an unknown cause. So the zero of these shifts is unsure by about that much, and those from the blank were mostly more negative than the measured ones.", "threshold_shift_of_all_cells_V": {"mean": -0.725, "standard_error": 0.071, "cells": 125, "mean_from_the_stack_with_no_layer": -0.318}, "r2SCAN": {"vacuum_step_hafnia_less_silica_eV": -1.245, "slab_gap_eV": 2.583, "highest_filled_state_shares": {"O": 0.95, "Si": 0.02, "Hf": 0.0, "W": 0.0, "La": 0.03}, "lowest_empty_state_shares": {"O": 0.39, "Si": 0.02, "Hf": 0.0, "W": 0.59, "La": 0.0}, "threshold_shift_V": -0.738, "largest_force_left_eV_per_angstrom": 0.301, "dopants": {"La": {"effective_coordination_number": 5.96, "oxygen_bond_angstrom": 2.44, "share_of_its_oxygens_on_Si": 0.19, "share_of_its_oxygens_on_Hf": 0.34}, "W": {"effective_coordination_number": 4.61, "oxygen_bond_angstrom": 1.84, "share_of_its_oxygens_on_Si": 0.15, "share_of_its_oxygens_on_Hf": 0.22}}, "Si_O_Si_bridges": 44, "oxygens_on_one_Si": 8, "O_O_bonds": 0}, "structure_from_the_learned_potentials": {"cell_angstrom": [10.5, 10.5, 32.0], "elements": "O O O O Si O Si O O O O O Si O O Si Si Si O Si Si O O O Si O Si O O Si O O O Si O O O O O Si Si O O Si O O O O O Si Si O O O O O O Si Si O Si O O O Si Si O O Si O O Si O O Hf Hf O O O O O O O O O Hf Hf O Hf O Hf Hf Hf Hf O O Hf O Hf O O O O O O O O Hf Hf O Hf Hf Hf O O O Hf O O O O O O Hf O Hf O O O O O O Hf Hf O O O Hf O O O O Hf Hf O O O O O W O O O O W O O W O O O O O O La O W O La O La La O O W W La O O O O La O", "tags": "101100001101111010111001000011101101111100010001011101000000111001010010112112121122211212111222212212111212222211222221211211111212212111122212111111111111111111111111111111111111111", "positions_angstrom": [[2.254, 8.444, 12.376], [8.443, 6.073, 7.828], [7.524, 4.522, 9.676], [4.463, 9.534, 11.34], [9.724, 2.888, 8.31], [2.887, 0.908, 8.014], [4.263, 3.494, 6.982], [10.034, 6.24, 5.819], [0.891, 8.668, 10.132], [9.798, 1.165, 12.107], [4.219, 4.968, 6.315], [9.054, 6.468, 10.478], [3.612, 1.761, 9.235], [5.092, 5.211, 9.683], [1.076, 6.164, 11.669], [7.697, 0.242, 5.84], [2.817, 2.281, 12.273], [8.454, 5.959, 6.195], [6.332, 0.748, 11.861], [1.587, 4.636, 11.283], [6.232, 4.608, 10.607], [3.634, 6.554, 8.177], [2.22, 6.694, 6.013], [8.551, 3.446, 12.01], [1.938, 1.7, 6.928], [7.77, 4.581, 5.605], [6.352, 8.117, 6.099], [4.83, 7.526, 5.955], [8.513, 6.18, 13.187], [5.612, 10.454, 10.653], [5.806, 3.189, 11.188], [3.028, 2.708, 6.226], [8.932, 8.876, 9.035], [8.803, 5.408, 9.252], [8.655, 2.882, 7.122], [9.311, 2.066, 9.665], [3.662, 7.106, 10.73], [2.604, 3.929, 12.362], [2.858, 1.919, 10.66], [9.616, 2.51, 11.24], [7.491, 9.409, 8.483], [9.236, 10.458, 5.396], [0.541, 7.594, 7.913], [1.008, 7.794, 11.521], [6.641, 9.567, 5.367], [3.904, 3.24, 8.574], [10.012, 4.357, 8.944], [6.708, 9.638, 9.852], [6.643, 8.289, 7.682], [3.67, 5.923, 9.629], [5.884, 2.179, 12.438], [4.766, 7.558, 13.088], [7.672, 0.173, 7.474], [8.771, 5.898, 16.084], [0.144, 10.117, 7.681], [0.609, 8.67, 5.512], [5.844, 3.1, 6.811], [0.024, 8.908, 8.761], [0.727, 7.261, 6.313], [7.322, 1.73, 5.287], [8.79, 7.197, 11.928], [3.825, 5.086, 15.558], [2.411, 4.958, 9.92], [1.306, 0.767, 5.756], [0.179, 10.134, 6.05], [3.812, 8.188, 11.896], [0.671, 2.4, 7.729], [0.452, 3.507, 11.199], [3.73, 6.478, 6.579], [7.495, 7.1, 5.553], [4.962, 0.943, 9.56], [7.357, 3.101, 6.194], [7.512, 5.46, 22.434], [2.383, 10.485, 21.012], [7.368, 7.093, 26.285], [1.153, 3.6, 22.676], [1.994, 4.061, 17.34], [8.515, 1.844, 26.712], [10.178, 1.828, 23.022], [8.842, 3.595, 24.9], [4.972, 1.946, 22.861], [0.588, 5.624, 19.423], [3.265, 5.34, 26.71], [0.868, 3.591, 24.707], [0.828, 8.843, 26.665], [0.966, 0.004, 22.577], [8.931, 1.798, 21.364], [8.517, 8.842, 26.713], [6.387, 3.617, 22.495], [6.116, 3.596, 24.7], [3.64, 8.815, 21.316], [3.558, 1.686, 21.27], [0.903, 7.152, 22.636], [7.368, 3.594, 26.286], [3.271, 8.847, 26.709], [6.075, 8.845, 26.654], [4.707, 8.846, 25.179], [10.211, 5.234, 23.003], [9.959, 8.844, 25.19], [3.27, 1.844, 26.708], [2.245, 7.02, 20.97], [3.587, 3.594, 24.892], [2.238, 8.774, 22.767], [5.2, 3.909, 20.859], [2.228, 5.404, 22.853], [3.591, 7.094, 24.9], [7.496, 1.877, 22.811], [4.707, 1.846, 25.179], [7.37, 0.092, 26.286], [0.826, 1.845, 26.667], [9.958, 1.845, 25.191], [2.12, 3.592, 26.289], [6.373, 0.065, 22.432], [2.729, 1.959, 19.372], [8.84, 7.097, 24.894], [6.07, 5.344, 26.657], [2.12, 7.094, 26.29], [6.117, 7.092, 24.698], [0.869, 7.096, 24.706], [2.936, 8.572, 19.264], [3.59, 0.096, 24.892], [4.987, 5.286, 23.058], [7.349, 8.667, 22.105], [2.125, 0.093, 26.291], [10.258, 8.913, 23.124], [6.27, 7.102, 22.624], [2.192, 1.752, 22.77], [4.878, 0.02, 21.05], [2.798, 2.277, 15.635], [0.823, 5.348, 26.658], [1.86, 1.326, 13.096], [8.513, 5.346, 26.709], [4.704, 5.343, 25.181], [3.696, 5.38, 21.408], [6.074, 1.846, 26.653], [4.966, 8.849, 23.044], [7.975, 6.164, 19.759], [9.154, 5.303, 21.116], [4.903, 7.084, 21.103], [8.843, 0.094, 24.9], [0.869, 0.093, 24.71], [6.118, 0.093, 24.7], [1.568, 3.709, 19.336], [9.954, 5.347, 25.185], [8.556, 0.446, 18.141], [0.946, 0.692, 16.432], [4.319, 2.086, 12.969], [2.323, 6.722, 17.384], [6.345, 5.347, 14.419], [1.209, 2.507, 16.416], [10.088, 8.158, 12.262], [0.109, 3.117, 15.183], [6.296, 5.66, 11.838], [0.388, 2.427, 18.209], [7.814, 1.29, 16.771], [7.893, 3.498, 20.785], [10.306, 0.27, 20.825], [3.782, 5.299, 17.3], [0.36, 8.287, 18.805], [5.208, 6.258, 17.728], [6.131, 0.843, 16.446], [6.634, 2.604, 13.787], [9.944, 7.168, 21.256], [7.626, 3.085, 17.013], [6.63, 4.575, 18.876], [8.742, 1.061, 15.269], [1.706, 7.118, 19.043], [8.048, 8.21, 17.619], [4.952, 2.879, 15.41], [9.775, 8.545, 15.35], [8.54, 3.985, 14.178], [8.595, 8.752, 20.019], [7.642, 0.351, 20.842], [0.0, 3.496, 20.914], [6.443, 6.754, 13.34], [8.425, 7.626, 16.002], [0.123, 0.126, 13.84], [2.604, 3.621, 21.196], [6.987, 7.862, 14.84], [4.69, 3.723, 17.654], [7.4, 8.013, 12.127], [1.272, 0.145, 18.845], [3.136, 5.296, 19.311]]}, "structure_after_r2SCAN": {"cell_angstrom": [10.5, 10.5, 32.0], "elements": "O O O O Si O Si O O O O O Si O O Si Si Si O Si Si O O O Si O Si O O Si O O O Si O O O O O Si Si O O Si O O O O O Si Si O O O O O O Si Si O Si O O O Si Si O O Si O O Si O O Hf Hf O O O O O O O O O Hf Hf O Hf O Hf Hf Hf Hf O O Hf O Hf O O O O O O O O Hf Hf O Hf Hf Hf O O O Hf O O O O O O Hf O Hf O O O O O O Hf Hf O O O Hf O O O O Hf Hf O O O O O W O O O O W O O W O O O O O O La O W O La O La La O O W W La O O O O La O", "tags": "101100001101111010111001000011101101111100010001011101000000111001010010112112121122211212111222212212111212222211222221211211111212212111122212111111111111111111111111111111111111111", "positions_angstrom": [[2.226, 8.502, 12.385], [8.443, 6.073, 7.828], [7.457, 4.575, 9.614], [4.434, 9.556, 11.301], [9.724, 2.888, 8.31], [2.887, 0.908, 8.014], [4.263, 3.494, 6.982], [10.034, 6.24, 5.819], [0.905, 8.706, 10.118], [9.716, 1.294, 12.158], [4.219, 4.968, 6.315], [9.063, 6.46, 10.468], [3.606, 1.766, 9.234], [5.028, 5.242, 9.776], [1.054, 6.217, 11.679], [7.697, 0.242, 5.84], [2.809, 2.349, 12.247], [8.454, 5.959, 6.195], [6.299, 0.742, 11.887], [1.558, 4.693, 11.271], [6.214, 4.602, 10.616], [3.634, 6.554, 8.177], [2.22, 6.694, 6.013], [8.493, 3.56, 11.827], [1.938, 1.7, 6.928], [7.77, 4.581, 5.605], [6.352, 8.117, 6.099], [4.83, 7.526, 5.955], [8.512, 6.337, 13.199], [5.604, 10.469, 10.647], [5.798, 3.146, 11.106], [3.028, 2.708, 6.226], [8.93, 8.868, 9.034], [8.787, 5.402, 9.246], [8.655, 2.882, 7.122], [9.326, 2.05, 9.649], [3.55, 7.167, 10.691], [2.614, 4.0, 12.313], [2.835, 1.941, 10.645], [9.595, 2.569, 11.199], [7.491, 9.409, 8.483], [9.236, 10.458, 5.396], [0.541, 7.594, 7.913], [0.994, 7.847, 11.517], [6.641, 9.567, 5.367], [3.904, 3.24, 8.574], [10.012, 4.357, 8.944], [6.708, 9.664, 9.845], [6.643, 8.289, 7.682], [3.619, 5.949, 9.635], [5.838, 2.194, 12.403], [4.735, 7.565, 13.011], [7.672, 0.173, 7.474], [8.289, 6.544, 16.63], [0.144, 10.117, 7.681], [0.609, 8.67, 5.512], [5.844, 3.1, 6.811], [0.024, 8.908, 8.761], [0.727, 7.261, 6.313], [7.322, 1.73, 5.287], [8.783, 7.258, 11.87], [3.785, 5.702, 15.194], [2.34, 4.999, 9.882], [1.306, 0.767, 5.756], [0.179, 10.134, 6.05], [3.762, 8.228, 11.863], [0.671, 2.4, 7.729], [0.436, 3.551, 11.208], [3.73, 6.478, 6.579], [7.495, 7.1, 5.553], [4.958, 0.957, 9.554], [7.357, 3.101, 6.194], [7.343, 6.246, 22.181], [2.206, 11.273, 20.649], [7.175, 7.896, 25.902], [0.995, 4.4, 22.288], [1.975, 4.791, 16.953], [8.323, 2.647, 26.329], [9.997, 2.643, 22.649], [8.649, 4.398, 24.516], [4.791, 2.748, 22.458], [0.495, 6.411, 18.912], [3.073, 6.143, 26.327], [0.675, 4.394, 24.324], [0.636, 9.646, 26.282], [0.795, 0.797, 22.214], [8.75, 2.609, 21.009], [8.324, 9.645, 26.33], [6.197, 4.432, 22.114], [5.924, 4.399, 24.317], [3.475, 9.609, 20.918], [3.37, 2.467, 20.875], [0.78, 7.941, 22.252], [7.175, 4.397, 25.903], [3.079, 9.65, 26.326], [5.882, 9.648, 26.271], [4.515, 9.649, 24.796], [10.033, 6.031, 22.651], [9.766, 9.647, 24.807], [3.078, 2.647, 26.325], [2.095, 7.807, 20.551], [3.394, 4.397, 24.508], [2.08, 9.557, 22.384], [5.074, 4.777, 20.474], [2.06, 6.199, 22.455], [3.399, 7.897, 24.516], [7.319, 2.695, 22.446], [4.514, 2.649, 24.796], [7.178, 0.895, 25.903], [0.634, 2.648, 26.284], [9.766, 2.648, 24.808], [1.928, 4.395, 25.906], [6.177, 0.884, 22.065], [2.572, 2.735, 18.981], [8.647, 7.9, 24.511], [5.878, 6.148, 26.274], [1.928, 7.897, 25.907], [5.925, 7.895, 24.315], [0.677, 7.9, 24.322], [2.796, 9.38, 18.864], [3.398, 0.9, 24.509], [4.8, 6.101, 22.678], [7.177, 9.491, 21.8], [1.933, 0.896, 25.908], [10.082, 9.704, 22.726], [6.091, 7.909, 22.245], [2.015, 2.563, 22.385], [4.703, 0.812, 20.665], [2.88, 2.872, 15.444], [0.63, 6.151, 26.275], [1.83, 1.435, 13.084], [8.32, 6.15, 26.326], [4.512, 6.146, 24.798], [3.559, 6.175, 20.997], [5.882, 2.65, 26.27], [4.782, 9.646, 22.66], [7.703, 7.084, 19.606], [8.936, 6.109, 20.862], [4.743, 7.898, 20.721], [8.651, 0.897, 24.517], [0.677, 0.896, 24.327], [5.926, 0.896, 24.317], [1.434, 4.522, 18.939], [9.762, 6.15, 24.802], [8.774, 1.127, 18.03], [0.904, 1.372, 16.114], [4.294, 2.152, 12.942], [2.277, 7.495, 16.946], [6.423, 5.53, 14.492], [1.247, 3.194, 16.078], [10.055, 8.236, 12.205], [0.256, 3.818, 14.765], [6.31, 5.581, 11.912], [0.285, 3.228, 17.774], [7.878, 1.832, 16.653], [7.743, 4.33, 20.415], [10.131, 1.074, 20.504], [3.715, 6.078, 16.906], [0.232, 9.041, 18.37], [5.144, 7.081, 17.244], [6.217, 1.302, 16.456], [6.598, 2.744, 13.699], [9.854, 7.91, 20.858], [7.614, 3.628, 16.719], [6.658, 5.474, 18.391], [8.774, 1.582, 15.122], [1.606, 7.903, 18.606], [7.625, 9.19, 17.394], [5.017, 3.456, 15.298], [9.593, 8.857, 15.338], [8.531, 4.071, 13.974], [8.458, 9.562, 19.767], [7.45, 1.168, 20.49], [-0.158, 4.331, 20.532], [6.441, 6.855, 13.281], [8.105, 8.194, 16.03], [0.108, 0.3, 13.893], [2.45, 4.422, 20.795], [6.852, 8.155, 14.651], [4.674, 4.537, 17.387], [7.339, 8.008, 11.965], [1.058, 0.903, 18.52], [3.032, 6.103, 18.899]]}, "run_times": ["melt and quench of 2 cells with the learned potential PET-MAD, 64 runs (183 atoms): 2,870 to 6,989 s each on 4 vCPUs (AMD EPYC, Intel Xeon).", "r²SCAN relaxation, 127 runs (183 atoms): 169 to 1,057 s each on 16 vCPUs (AMD EPYC, Intel Xeon).", "HSE06 single point, 3 runs (183 atoms): 567 to 1,254 s each on 16 vCPUs (AMD EPYC, Intel Xeon)."]}